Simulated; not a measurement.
{"formula": "BaF2", "space_group": "P6_3/mmc", "property": "large polarons", "method": {"name": "r²SCAN, by Fröhlich's model and Feynman's solution of it, from the band masses, the Born charges and the vibrations at Γ", "program": "dft", "known_error": "In our tests on six simple semiconductors and halides, the electrons' coupling lay within 20% of the value that follows from measurements in five (listed by Devreese, arXiv:cond-mat/0004497) and was half of it in CuCl (whose measured phonon we took from memory), and holes, edges of d or f bands and compounds of Pb, Bi or Po weren't tested."}, "notes": ["The remaining notes are on the crystal's structure and ground state.", "A real form can lie above another if it is made at high pressure or temperature. DFT can also misrank two forms, as r²SCAN puts rutile above anatase, and hcp Co above bcc.", "The gap of a halide in r²SCAN is typically 25 to 35% too narrow, by our tests."], "caution": "Some of these results are doubtful; see the notes after them.", "structure": {"cell": {"a": 4.403, "c": 6.009}, "sites": [["Ba", "2c", "1/3", "2/3", 0.25], ["F", "2a", 0, 0, 0], ["F", "2d", "1/3", "2/3", 0.75]], "relaxed_in": "r²SCAN", "starting_structure": "a calculated one from the Materials Project"}, "values": {"electron_frohlich_coupling": null, "electron_polaron_binding_meV": null, "electron_polaron_mass_m_e": null, "hole_frohlich_coupling": null, "hole_polaron_binding_meV": null, "hole_polaron_mass_m_e": null, "mean_longitudinal_polar_phonon_meV": null}, "ground_state": {"method": "r²SCAN", "program": "dft", "energy_above_hull_meV_per_atom": 95, "magnetic_order": "none"}, "notes_on_the_results": {"notes": ["A vibration at Γ is imaginary, at 38i cm⁻¹, so the crystal would distort. That vibration's kinetic energy is 80% F and 20% Ba. The model can't be solved with that vibration. ε∞, which doesn't depend on the vibrations, is 2.59.", "The remaining notes are on the crystal's structure and ground state.", "The crystal lies 95 meV per atom above another structure of this formula, a measured one (COD 9009004) in space group Fm-3m."]}, "run_times": {"this_property": ["r²SCAN DFPT Γ-point phonons, permittivity and Born charges with their ground state (6 atoms, 100 k-points, further k-points of its own for the field's response): 17 s on 4 vCPUs (AMD EPYC).", "r²SCAN single point with band energies, 2 runs (6 atoms, 100 k-points): 12 s (bands at 42 k-points) and 16 s (bands at 56 k-points) on 4 vCPUs (Intel Xeon).", "Together these used 3.0 vCPU-minutes."]}}